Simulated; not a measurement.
{"formula": "TiNb3(PO4)6", "space_group": "P1", "property": "refractive index and optical absorption", "method": {"name": "r²SCAN+U by independent particles, moved to HSE06's gap, without excitons, local fields, phonons or spin–orbit coupling", "program": "dft", "known_error": "We have no test on magnets, and in our tests on 54 other crystals with direct gaps over 1.2 eV, it missed the refractive index measured below the gap by 3% on average."}, "notes": ["HSE06 can hold up moments and open a false gap in a compound that is really a metal, as many with one d electron or a mixed valence are.", "The onsets share the error of HSE06's gap. In our tests on seven magnetic oxides of Ti or V, HSE06's gap was 0.9 to 2.2 eV wider than the measured one.", "Coordinates of k are in the reciprocal axes of the conventional cell.", "The remaining notes are on the crystal's structure and ground state.", "r²SCAN+U can choose the wrong magnetic order, or give one to a crystal that really has none.", "A U can give moments to a compound with one d electron that really has none, as it does the metal SrVO₃, and VO₂, whose ions really pair.", "With a U, an order of the d orbitals can distort a crystal far more than it really does."], "caution": "Some of these results are doubtful; see the notes after them.", "values": {"refractive_index_at_long_wavelengths": 1.89, "electronic_permittivity": 3.58, "refractive_index_at_589_nm": 1.75, "refractive_index_at_589_nm_by_polarisation": {"at 17° from c": 1.68, "at 51° from a": 1.74, "at 10° from b": 1.82}, "birefringence_at_long_wavelengths": 0.083, "birefringence_at_589_nm": 0.143, "abbe_number": null, "onset_of_direct_absorption_at_1_per_μm_eV": 1.19, "onset_above_band_gap_eV": 0.01, "onset_of_direct_absorption_at_10_per_μm_eV": 4.4, "direct_absorption_at_589_nm_per_μm": 0, "efficiency_of_an_ideal_solar_cell_0.5_μm_thick_by_direct_absorption_percent": 18.2}, "structure": {"cell": {"a": 8.689, "b": 8.691, "c": 8.935, "alpha": 90.18, "beta": 118.84, "gamma": 119.96}, "sites": [["Ti", "1a", 0, 0, 0], ["Nb", "1a", 0.0007, 0.4995, 0.5004], ["Nb", "1a", 0.5672, 0.2827, 0.8495], ["Nb", "1a", 0.5671, 0.7831, 0.3467], ["P", "1a", 0.0655, 0.3917, 0.1705], ["P", "1a", 0.0666, 0.1738, 0.6781], ["P", "1a", 0.501, 0.1083, 0.1744], ["P", "1a", 0.5065, 0.8905, 0.68], ["P", "1a", 0.7842, 0.6737, 0.1732], ["P", "1a", 0.7879, 0.6135, 0.6785], ["O", "1a", 0.0555, 0.156, 0.8387], ["O", "1a", 0.0557, 0.2159, 0.1465], ["O", "1a", 0.0695, 0.435, 0.3397], ["O", "1a", 0.0875, 0.3554, 0.6433], ["O", "1a", 0.2657, 0.1907, 0.7055], ["O", "1a", 0.273, 0.5623, 0.1993], ["O", "1a", 0.2881, 0.729, 0.6408], ["O", "1a", 0.3135, 0.0942, 0.153], ["O", "1a", 0.4929, 0.9282, 0.1988], ["O", "1a", 0.5048, 0.8598, 0.5091], ["O", "1a", 0.5156, 0.0722, 0.7059], ["O", "1a", 0.52, 0.1382, 0.0121], ["O", "1a", 0.6324, 0.4949, 0.0089], ["O", "1a", 0.633, 0.4408, 0.7042], ["O", "1a", 0.6384, 0.7088, 0.1977], ["O", "1a", 0.6502, 0.6402, 0.506], ["O", "1a", 0.6815, 0.8971, 0.8434], ["O", "1a", 0.7101, 0.2699, 0.3454], ["O", "1a", 0.869, 0.0072, 0.5054], ["O", "1a", 0.8765, 0.3808, 0.0071], ["O", "1a", 0.902, 0.6305, 0.3422], ["O", "1a", 0.9188, 0.5617, 0.6473], ["O", "1a", 0.9377, 0.7848, 0.8403], ["O", "1a", 0.9415, 0.8386, 0.1546]], "relaxed_in": "r²SCAN+U (U = 1.4 eV on Ti)", "starting_structure": "a calculated one from the Materials Project"}, "ground_state": {"method": "r²SCAN+U", "program": "dft", "energy_above_hull_meV_per_atom": 0, "magnetic_order": "ferromagnetic", "kind_of_order_is_decided_in_this_method": false}, "notes_on_the_results": {"notes": ["Every transition is moved up by 0.73 eV, which makes the least direct gap 1.19 eV, as in HSE06. That is also its band gap, to within 0.02 eV.", "The transition across r²SCAN+U's least direct gap, at the zone-boundary point k = (0, 0, 0.5), is weak: its Kane energy 2|p|²/m is 0.01 eV, as a mean over polarisations. No transition at that point up to 3.0 eV higher has a mean Kane energy of 1 eV.", "The polarisations' onsets lie close together: their spread, from where one reaches 1 per μm to where all do, is 0.01 eV.", "Up to 8 eV, the mean ε₂, smoothed, has peaks of 1.4 at 1.4 eV and 4.3 at 5.1 eV.", "The mean index rises by 0.1900 from 656 to 486 nm, for an Abbe number of 3.9, which doesn't count, since the crystal absorbs at or near those wavelengths.", "Sunlight (AM1.5G) offers 41.0 mA/cm² above the band gap of 1.18 eV, of which a film 500 nm thick on a mirror, with no reflection at its front, absorbs 22.7. With only the radiative loss of a perfect absorber with that gap, a film's efficiency would be 18.2%. That is as uncertain as the absorption near the edge.", "The shift exceeds the gap that it corrects, so the strength of the absorption near the edge is uncertain. Where that absorption is strong, the index is uncertain too, even at long wavelengths. In a magnet one shift for all transitions is crude, and those within an ion's own shell, which colour many such crystals, are missing.", "The remaining notes are on the crystal's structure and ground state.", "The crystal's structure is within 0.1 Å of space group R3.", "The crystal's relaxation began in space group R3 with 34 atoms in the primitive cell, and didn't keep that symmetry.", "The magnetic order is undecided, since the lowest states are too close to rank with confidence. The spins lie 8.7 Å or more apart and hardly couple, so they would be paramagnetic at all but the lowest temperatures."]}, "run_times": {"this_property": ["HSE06 single point with band energies (34 atoms, 3×3×3 k-mesh, bands at 11 k-points, spin-polarised): 3.5 min on 32 vCPUs (AMD EPYC).", "r²SCAN+U single point with independent-particle optics, 2 runs (34 atoms, 108 k-points, spin-polarised): 3.3 min (1 k-point for the optics, 60 empty bands) and 95 min (123 empty bands) on 16 vCPUs (AMD EPYC).", "Together these used 28 vCPU-hours."]}}